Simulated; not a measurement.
{"formula": "YCu4Ga6", "space_group": "P-6m2", "property": "relaxed structure and formation energy", "method": {"name": "r²SCAN", "program": "dft", "known_error": "On alloys and other crystals with few anions or none in our tests, it missed measured formation enthalpies by 0.05 eV per atom and volumes by 1.5% on average. Its competing phases and elements may have used any of our builds. Put on one zero, their energies agreed within 0.13 meV per atom in nine of ten, but about one magnetic run in fifty ended in another state."}, "notes": ["A learned potential took the relaxation's first steps, and DFT finished it. No distortion of lower symmetry was looked for, except any that an order of spins or orbitals brings, so the crystal may be unstable against one.", "The hull is built from a list of measured and predicted phases of these elements, in the same method. Most of those were relaxed by a learned potential and then loosely by DFT, which in a few left the potential's cell as it was.", "In our tests the cohesive energies of 22 transition metals missed by 0.4 eV per atom on average, and a compound carries its elements' errors in proportion.", "The states at the Fermi level are averaged over about 0.1 eV.", "A label such as Cu1 counts that element's sites, in the structure's order.", "The formation energy is relative to hcp Y (ferromagnetic in r²SCAN, unlike the real metal; the moments lower that metal by about 40 meV per Y atom), fcc Cu and α-Ga.", "Our list of phases has no other structure of this formula, so none was compared."], "structure": {"cell": {"a": 7.034, "c": 3.973}, "sites": [["Y", "1a", 0, 0, 0], ["Cu", "1c", "1/3", "2/3", 0], ["Cu", "3k", 0.791, 0.209, 0.5], ["Ga", "3j", 0.5351, 0.4649, 0], ["Ga", "3k", 0.1978, 0.8022, 0.5]], "relaxed_in": "r²SCAN", "before_relaxation": {"source": "a calculated one from the Alexandria database", "space_group": "P-6m2", "cell": {"a": 7.135, "c": 4.013}, "sites": [["Y", "1a", 0, 0, 0], ["Cu", "1c", "1/3", "2/3", 0], ["Cu", "3k", 0.7914, 0.2086, 0.5], ["Ga", "3j", 0.5345, 0.4655, 0], ["Ga", "3k", 0.1968, 0.8032, 0.5]]}}, "values": {"formation_energy_eV_per_atom": -0.235, "energy_above_hull_meV_per_atom": 83, "cohesive_energy_eV_per_atom": 3.57, "band_gap_eV": 0.0, "states_at_fermi_level_per_eV_per_atom": 0.32, "unenhanced_sommerfeld_coefficient_mJ_per_K2_per_mol_of_atoms": 0.75, "density_g_per_cm3": 7.43, "volume_Å3_per_atom": 15.47, "magnetic_order": "none", "dimensions_of_bonding": 3, "is_polar": false, "nearest_neighbours_Å": {"Cu–Ga": 2.46, "Y–Ga": 3.12}, "neighbours": {"Y": "12 Ga (6 at 3.12 and 6 at 3.54 Å) and 6 Cu at 3.23 Å", "Cu1": "9 Ga (3 at 2.46 and 6 at 2.58 Å) [tricapped trigonal prism]", "Cu2": "6 Ga (2 at 2.48 and 4 at 2.53 Å), 2 Cu at 2.62 Å and 2 Y at 3.23 Å", "Ga1": "5 Cu (1 at 2.46 and 4 at 2.53 Å), 6 Ga (2 at 2.78 and 4 at 2.94 Å) and 2 Y at 3.54 Å", "Ga2": "4 Cu (2 at 2.48 and 2 at 2.58 Å), 6 Ga (2 at 2.86 and 4 at 2.94 Å) and 2 Y at 3.12 Å"}, "shortest_distances_of_other_pairs_Å": {"Y–Y": 3.97}, "lowest_mixture_of_other_formulas": [{"formula": "YCu6Ga6", "space_group": "Immm", "share_of_atoms": 0.506, "formation_energy_eV_per_atom": -0.304, "structure_is_by_analogy": true}, {"formula": "YCuGa3", "space_group": "I4mm", "share_of_atoms": 0.26, "formation_energy_eV_per_atom": -0.542, "structure_is_by_analogy": true}, {"formula": "CuGa2", "space_group": "Fm-3m", "share_of_atoms": 0.234, "formation_energy_eV_per_atom": -0.099, "structure_is_by_analogy": true}], "energy_above_that_mixture_meV_per_atom": 83}, "notes_on_the_results": {"notes": ["The CuGa₂ in the mixture lies 21 meV per atom below a measured form, which is in space group P4/mmm (COD 1524302).", "No lower state came from starting with parallel spins."]}, "run_times": {"relaxation_and_ground_state": ["The learned potential PET-MAD, first guess at the structure, which DFT may not use (11 atoms): 14 s on 4 vCPUs (Intel Xeon).", "r²SCAN single point, 5 runs (11 atoms): from 10 s (225 k-points, light settings) to 23 s (637 k-points) on 4 vCPUs (Intel Xeon), summing to 81 s.", "r²SCAN relaxation (11 atoms, 243 k-points, 4 steps): 14 s on 4 vCPUs (AMD EPYC).", "r²SCAN relaxation (11 atoms, 637 k-points, 4 steps): 15 s on 16 vCPUs (Intel Xeon).", "r²SCAN single point with band energies (11 atoms, 360 k-points, bands at 144 k-points): 12 s on 16 vCPUs (Intel Xeon).", "Together these used 14 vCPU-minutes."]}}